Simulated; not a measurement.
{"material": "amorphous La₀.₇Al₀.₃O₀.₉₁N₀.₃₉ on monolayer MoTe₂", "family": "amorphous insulators on monolayer channels", "design": {"channel": "MoTe2", "host": "La", "guest": "Al", "share": 0.3, "nitrogen": 0.3}, "what": "one periodic stack of amorphous La₀.₇Al₀.₃O₀.₉₁N₀.₃₉ and monolayer MoTe₂, with two interfaces", "formula": "Al18La42Mo12H8N24O58Te24", "method": "A stack is periodic, with one perfect trigonal prismatic sheet of 12 formula units between the two faces of a film of the insulator. The film was melted and quenched alone by the learned potential PET-MAD, with every mass set to 25 u, and four hydrogens on each face, which extra anions balance (two H₂O in an oxide). Restraints kept it within 21 Å, the anions apart, and each hydrogen on an anion near its face. That potential, with D3's dispersion, laid the sheet on the film and set the stack's height. Then r²SCAN+rVV10 relaxed its atoms for up to about eight steps at Γ, and r²SCAN at one other k-point lined up the sheet and the film's middle by the potentials at their atoms. The insulator's edges are medians over 6 cells of the glass alone, which PET-MAD quenched and r²SCAN relaxed. They are from PBE0 with 1/ε∞ of exact exchange, in one snapshot of PET-MAD's zero-point and 300 K vibrations. The sheet is cut from the 2H crystal, as r²SCAN+rVV10 relaxes that. Its edges are the free sheet's in HSE06, each moved as spin–orbit coupling moves r²SCAN's. The code is our DFT code, but for the crystal, the spin–orbit shifts and the glass's ε∞, which are VASP's.", "check_against_measurements": {"summary": "This method failed its check, against 20 barriers for holes by photoemission on MoS₂ and WS₂ of one or more layers. A change of insulator was 1.31 eV off (root mean square), where 0.5 was allowed and predicting no change gives 1.28. The values were 1.0 eV off, and the worst, one each of TiO₂ and ZnO, 2.5 eV. Three changes of channel on silica were 0.95 eV off, against 0.57. Six conduction edges by internal photoemission were from 0.4 eV too low to 1.4 eV too high. These figures are from before hydrogen was tethered to the anions in the melt. The channel's gap, which the barrier for electrons subtracts, is unchecked, as are the density, the permittivity and the bonds.", "properties": {}}, "caveats": ["The barriers rest on the dipoles of the film's faces, which the potential and the assumed amount of hydrogen set, and the standard errors leave that out. The potential feels no long-range field, and nothing keeps a film unpolarised. So a stack's barriers are for the film's middle, between faces whose own can differ by 2 eV. An insulator that is grown on a sheet may meet it quite differently, and its screening of the sheet's gap isn't included.", "A stack has a gap if r²SCAN gives it over 0.3 eV at its one k-point. The others are averaged in, and the mean is unsound if they are the majority.", "By our own rule, a cell is partly crystallised if its cations' strongest Bragg peak is over half a perfect crystal's. Glassy ones have 0.15 to 0.4 of it, and some lie between.", "The hybrid's gaps of these glasses can miss those of real films by about 2 eV either way. Silica's is 9.9 eV against a measured 8.9 (Afanas'ev and Stesmans, 2000).", "The quick quench leaves defects in some films, such as molecules of water, or silicon with under four anions."], "this_stack": {"electron_barrier_ev": null, "hole_barrier_ev": null, "r2scan_gap_at_one_k_point_ev": 0.163}, "mean_of_all_stacks": {"electron_barrier_ev": null, "hole_barrier_ev": null, "percent_with_a_gap": 25.0}, "partly_crystallised": false, "strongest_bragg_peak_of_the_cations": 0.198, "closest_pair_across_without_hydrogen": {"atoms": "Te–N", "angstrom": 3.03}, "hydrogens_on_no_anion": 0, "oxygens_with_two_or_more_hydrogens": 0, "quench_ps": 15.3, "structure_from_learned_potential": {"lattice_angstrom": [[12.271, 0.0, 0.0], [-6.135, 10.627, 0.0], [0.0, 0.0, 27.299]], "sites_fractional": [["Mo", 0.1578, 0.6809, 0.0586], ["Te", 0.8227, 0.3445, 0.9943], ["Te", 0.8252, 0.348, 0.1252], ["Mo", 0.3237, 0.014, 0.0586], ["Te", 0.9921, 0.681, 0.9927], ["Te", 0.9938, 0.6827, 0.1251], ["Mo", 0.1593, 0.1804, 0.0585], ["Te", 0.8262, 0.8469, 0.9924], ["Te", 0.8296, 0.8464, 0.1227], ["Mo", 0.324, 0.5133, 0.0587], ["Te", 0.9907, 0.1801, 0.9934], ["Te", 0.9915, 0.1797, 0.1237], ["Mo", 0.4919, 0.8497, 0.0576], ["Te", 0.1575, 0.5132, 0.9927], ["Te", 0.1585, 0.5154, 0.1244], ["Mo", 0.4907, 0.3459, 0.0591], ["Te", 0.1593, 0.0148, 0.9919], ["Te", 0.1588, 0.0144, 0.1246], ["Mo", 0.6594, 0.6815, 0.0584], ["Te", 0.3243, 0.3474, 0.993], ["Te", 0.3248, 0.3471, 0.1248], ["Mo", 0.8238, 0.0123, 0.0585], ["Te", 0.4911, 0.6802, 0.9926], ["Te", 0.492, 0.6842, 0.1225], ["Mo", 0.6585, 0.1793, 0.0599], ["Te", 0.3237, 0.8473, 0.9922], ["Te", 0.3249, 0.8481, 0.1235], ["Mo", 0.8284, 0.5155, 0.0593], ["Te", 0.4926, 0.1781, 0.9941], ["Te", 0.4911, 0.1797, 0.1248], ["Mo", 0.9955, 0.8483, 0.0581], ["Te", 0.6584, 0.5132, 0.9948], ["Te", 0.6604, 0.5144, 0.1241], ["Mo", 0.9915, 0.3484, 0.0593], ["Te", 0.6593, 0.0148, 0.9927], ["Te", 0.6578, 0.0124, 0.1248], ["N", 0.1134, 0.8658, 0.4308], ["O", 0.1679, 0.4809, 0.4109], ["La", 0.5951, 0.2284, 0.4996], ["La", 0.3039, 0.9098, 0.2526], ["O", 0.1685, 0.9981, 0.6458], ["La", 0.093, 0.1352, 0.7887], ["O", 0.9037, 0.7028, 0.8628], ["La", 0.4079, 0.3544, 0.2795], ["N", 0.9295, 0.9059, 0.2888], ["O", 0.3809, 0.4987, 0.7633], ["O", 0.8093, 0.5702, 0.7453], ["La", 0.306, 0.8099, 0.6505], ["N", 0.4101, 0.9345, 0.3336], ["Al", 0.8986, 0.9628, 0.5943], ["N", 0.7924, 0.5893, 0.567], ["La", 0.3787, 0.4208, 0.8488], ["N", 0.5659, 0.5204, 0.3263], ["La", 0.3428, 0.4401, 0.6762], ["O", 0.4237, 0.0394, 0.6446], ["La", 0.3583, 0.2669, 0.4344], ["Al", 0.1446, 0.6802, 0.5425], ["O", 0.2887, 0.6929, 0.5245], ["La", 0.7098, 0.5498, 0.3961], ["O", 0.9583, 0.458, 0.7393], ["La", 0.9831, 0.5501, 0.306], ["O", 0.7026, 0.7819, 0.7493], ["O", 0.1877, 0.8163, 0.5803], ["N", 0.8296, 0.7147, 0.4621], ["N", 0.1054, 0.2797, 0.8631], ["O", 0.9296, 0.8725, 0.5506], ["N", 0.0169, 0.626, 0.497], ["Al", 0.3195, 0.7548, 0.3399], ["N", 0.8998, 0.8861, 0.6518], ["O", 0.5111, 0.5492, 0.2266], ["La", 0.0514, 0.4794, 0.6582], ["O", 0.3424, 0.2162, 0.3507], ["O", 0.2031, 0.6757, 0.2905], ["O", 0.9699, 0.3535, 0.3087], ["La", 0.7141, 0.6853, 0.2701], ["O", 0.8928, 0.1935, 0.7681], ["La", 0.8889, 0.7911, 0.7937], ["Al", 0.4281, 0.9513, 0.7783], ["N", 0.8141, 0.0667, 0.3133], ["La", 0.6348, 0.0864, 0.6449], ["La", 0.3165, 0.6491, 0.7687], ["O", 0.1064, 0.1721, 0.2981], ["La", 0.705, 0.8372, 0.4435], ["Al", 0.048, 0.9937, 0.6851], ["La", 0.1889, 0.313, 0.5333], ["N", 0.0536, 0.1496, 0.698], ["O", 0.2334, 0.7344, 0.3938], ["N", 0.6859, 0.7908, 0.3449], ["N", 0.4159, 0.6802, 0.3343], ["La", 0.5086, 0.1543, 0.3472], ["N", 0.9253, 0.9795, 0.3967], ["N", 0.1753, 0.574, 0.8288], ["O", 0.7457, 0.0161, 0.7017], ["La", 0.4723, 0.1943, 0.8313], ["Al", 0.8048, 0.723, 0.5286], ["O", 0.4903, 0.8511, 0.7855], ["O", 0.4161, 0.0104, 0.5242], ["La", 0.3658, 0.1354, 0.7072], ["O", 0.5378, 0.3285, 0.7376], ["La", 0.0996, 0.6989, 0.8678], ["O", 0.3116, 0.2353, 0.8043], ["O", 0.9228, 0.2398, 0.3974], ["O", 0.3664, 0.9811, 0.8304], ["La", 0.989, 0.3887, 0.8236], ["N", 0.0934, 0.9547, 0.7458], ["La", 0.3492, 0.9191, 0.4478], ["O", 0.6988, 0.3265, 0.8267], ["Al", 0.8905, 0.5239, 0.542], ["La", 0.9402, 0.0798, 0.2478], ["La", 0.3527, 0.6278, 0.4478], ["La", 0.9896, 0.761, 0.619], ["La", 0.5587, 0.5101, 0.5115], ["O", 0.8994, 0.976, 0.8158], ["N", 0.5142, 0.8508, 0.4596], ["Al", 0.8425, 0.2181, 0.3395], ["Al", 0.9716, 0.7031, 0.4505], ["O", 0.6519, 0.1096, 0.5585], ["La", 0.3154, 0.083, 0.5792], ["La", 0.7204, 0.3168, 0.7442], ["O", 0.8184, 0.3674, 0.5176], ["La", 0.5233, 0.8819, 0.5426], ["O", 0.2292, 0.1438, 0.5093], ["La", 0.6028, 0.5488, 0.7495], ["O", 0.0179, 0.1254, 0.5851], ["La", 0.1445, 0.3526, 0.3461], ["N", 0.9394, 0.4972, 0.8861], ["O", 0.5452, 0.6244, 0.4215], ["O", 0.3811, 0.2714, 0.6472], ["O", 0.1689, 0.3668, 0.6192], ["La", 0.8587, 0.182, 0.5447], ["O", 0.2739, 0.4268, 0.279], ["La", 0.6725, 0.8018, 0.6614], ["Al", 0.5357, 0.6432, 0.3559], ["O", 0.4468, 0.1295, 0.43], ["O", 0.2562, 0.5931, 0.6832], ["Al", 0.0536, 0.2173, 0.6385], ["Al", 0.0077, 0.817, 0.2716], ["La", 0.9858, 0.4421, 0.4456], ["Al", 0.8386, 0.9326, 0.3393], ["O", 0.6624, 0.7326, 0.5259], ["La", 0.6101, 0.4129, 0.6276], ["O", 0.8908, 0.6538, 0.2696], ["La", 0.7136, 0.9592, 0.7847], ["N", 0.695, 0.8679, 0.23], ["O", 0.0224, 0.5613, 0.5864], ["O", 0.539, 0.0967, 0.7506], ["O", 0.4393, 0.1603, 0.2593], ["Al", 0.9653, 0.6044, 0.7385], ["O", 0.5103, 0.3067, 0.5541], ["Al", 0.9609, 0.1319, 0.4227], ["O", 0.72, 0.2501, 0.3465], ["O", 0.9204, 0.2396, 0.6525], ["La", 0.5898, 0.9082, 0.3039], ["O", 0.3016, 0.88, 0.7342], ["O", 0.6978, 0.2985, 0.6582], ["N", 0.956, 0.6113, 0.3884], ["La", 0.7334, 0.4959, 0.8769], ["Al", 0.1084, 0.7653, 0.3797], ["Al", 0.8994, 0.1482, 0.7079], ["O", 0.8933, 0.074, 0.4816], ["O", 0.1311, 0.2016, 0.4188], ["O", 0.3563, 0.4424, 0.4875], ["O", 0.7587, 0.968, 0.5884], ["Al", 0.139, 0.834, 0.7372], ["O", 0.5957, 0.5478, 0.8323], ["La", 0.1205, 0.0361, 0.3504], ["N", 0.0692, 0.7029, 0.6881], ["O", 0.0405, 0.3456, 0.5077], ["O", 0.0546, 0.7206, 0.7845], ["O", 0.1125, 0.8346, 0.3223], ["N", 0.493, 0.3434, 0.8919], ["La", 0.039, 0.9766, 0.4769], ["N", 0.5826, 0.3979, 0.4495], ["O", 0.1169, 0.8702, 0.2247], ["N", 0.5533, 0.5629, 0.6616], ["La", 0.3448, 0.6195, 0.2472], ["O", 0.4412, 0.8341, 0.2383], ["O", 0.5075, 0.8536, 0.635], ["H", 0.7402, 0.8582, 0.2004], ["H", 0.6169, 0.8617, 0.2136], ["H", 0.5153, 0.5457, 0.1914], ["H", 0.4893, 0.1806, 0.2299], ["H", 0.963, 0.4576, 0.9142], ["H", 0.4491, 0.2898, 0.922], ["H", 0.0456, 0.1959, 0.88], ["H", 0.1337, 0.3402, 0.8923]]}, "structure_after_r2scan": {"lattice_angstrom": [[12.271, 0.0, 0.0], [-6.135, 10.627, 0.0], [0.0, 0.0, 27.299]], "sites_fractional": [["Mo", 0.128, 0.6509, 0.0552], ["Te", 0.7949, 0.3188, 0.9891], ["Te", 0.7964, 0.3193, 0.1206], ["Mo", 0.292, 0.9859, 0.0551], ["Te", 0.9651, 0.6536, 0.9882], ["Te", 0.9647, 0.6545, 0.122], ["Mo", 0.1291, 0.1511, 0.054], ["Te", 0.797, 0.818, 0.9882], ["Te", 0.7993, 0.8181, 0.1191], ["Mo", 0.2937, 0.4863, 0.0551], ["Te", 0.9606, 0.1517, 0.9888], ["Te", 0.9608, 0.1512, 0.1184], ["Mo", 0.4636, 0.8227, 0.054], ["Te", 0.1293, 0.4868, 0.9881], ["Te", 0.1287, 0.4859, 0.1217], ["Mo", 0.4639, 0.3199, 0.0544], ["Te", 0.1293, 0.9863, 0.9873], ["Te", 0.1277, 0.987, 0.122], ["Mo", 0.6302, 0.6529, 0.0548], ["Te", 0.2949, 0.3207, 0.9898], ["Te", 0.2955, 0.3184, 0.1204], ["Mo", 0.7922, 0.983, 0.054], ["Te", 0.4623, 0.6528, 0.9889], ["Te", 0.4621, 0.6558, 0.1192], ["Mo", 0.6295, 0.1503, 0.0547], ["Te", 0.2938, 0.8197, 0.9893], ["Te", 0.2953, 0.8197, 0.1202], ["Mo", 0.8002, 0.4884, 0.055], ["Te", 0.4618, 0.1505, 0.9896], ["Te", 0.4627, 0.1521, 0.1203], ["Mo", 0.9668, 0.8208, 0.0544], ["Te", 0.6317, 0.4876, 0.9896], ["Te", 0.6325, 0.4858, 0.1199], ["Mo", 0.9636, 0.3215, 0.0545], ["Te", 0.6292, 0.9859, 0.9874], ["Te", 0.6287, 0.9858, 0.121], ["N", 0.1168, 0.8732, 0.4329], ["O", 0.1715, 0.4911, 0.4054], ["La", 0.5963, 0.2244, 0.5021], ["La", 0.3178, 0.9208, 0.2505], ["O", 0.1796, 0.9957, 0.6532], ["La", 0.0945, 0.1376, 0.7905], ["O", 0.9178, 0.7124, 0.8705], ["La", 0.4017, 0.3514, 0.2836], ["N", 0.9459, 0.9119, 0.2871], ["O", 0.3926, 0.5088, 0.761], ["O", 0.8071, 0.5599, 0.764], ["La", 0.3191, 0.8385, 0.6493], ["N", 0.4186, 0.9439, 0.3271], ["Al", 0.9142, 0.9735, 0.596], ["N", 0.7937, 0.5949, 0.5667], ["La", 0.3916, 0.426, 0.8429], ["N", 0.5731, 0.5331, 0.3245], ["La", 0.3552, 0.4641, 0.6733], ["O", 0.4439, 0.0707, 0.6515], ["La", 0.3635, 0.2679, 0.4383], ["Al", 0.1384, 0.6675, 0.5435], ["O", 0.2747, 0.6776, 0.5181], ["La", 0.7174, 0.5573, 0.3938], ["O", 0.9552, 0.4549, 0.7445], ["La", 0.0054, 0.5676, 0.3063], ["O", 0.7153, 0.7995, 0.7523], ["O", 0.1865, 0.8027, 0.5817], ["N", 0.829, 0.7202, 0.4629], ["N", 0.1392, 0.2995, 0.8649], ["O", 0.9383, 0.8803, 0.5515], ["N", 0.0134, 0.6291, 0.4979], ["Al", 0.3338, 0.7721, 0.3399], ["N", 0.9092, 0.8931, 0.6531], ["O", 0.511, 0.5386, 0.2248], ["La", 0.0496, 0.4875, 0.6617], ["O", 0.3499, 0.2227, 0.3557], ["O", 0.2211, 0.6896, 0.2892], ["O", 0.9676, 0.3637, 0.3111], ["La", 0.7166, 0.6856, 0.268], ["O", 0.9162, 0.1967, 0.7717], ["La", 0.8962, 0.7986, 0.8025], ["Al", 0.4126, 0.9521, 0.7833], ["N", 0.8522, 0.0801, 0.3062], ["La", 0.6484, 0.1058, 0.6417], ["La", 0.3341, 0.6676, 0.7663], ["O", 0.1518, 0.1825, 0.2927], ["La", 0.7171, 0.8463, 0.4385], ["Al", 0.0539, 0.9959, 0.6883], ["La", 0.2045, 0.3353, 0.535], ["N", 0.0634, 0.1544, 0.699], ["O", 0.249, 0.7514, 0.3944], ["N", 0.6989, 0.8052, 0.3425], ["N", 0.4336, 0.7021, 0.3336], ["La", 0.5045, 0.1475, 0.3532], ["N", 0.934, 0.9879, 0.3947], ["N", 0.1922, 0.587, 0.8271], ["O", 0.7504, 0.0361, 0.7054], ["La", 0.4593, 0.1696, 0.8483], ["Al", 0.8106, 0.7334, 0.5299], ["O", 0.5014, 0.8761, 0.7841], ["O", 0.4147, 0.0337, 0.5347], ["La", 0.364, 0.1544, 0.7131], ["O", 0.5569, 0.359, 0.7212], ["La", 0.1182, 0.7101, 0.8677], ["O", 0.3287, 0.2312, 0.8033], ["O", 0.9208, 0.2394, 0.3959], ["O", 0.3391, 0.946, 0.8392], ["La", 0.0116, 0.3984, 0.823], ["N", 0.09, 0.9563, 0.7507], ["La", 0.3421, 0.9101, 0.4668], ["O", 0.6732, 0.3106, 0.832], ["Al", 0.8867, 0.5234, 0.5419], ["La", 0.9825, 0.0889, 0.2453], ["La", 0.3614, 0.6357, 0.4446], ["La", 0.9898, 0.7589, 0.6196], ["La", 0.5761, 0.5163, 0.509], ["O", 0.9068, 0.9839, 0.8231], ["N", 0.5215, 0.8581, 0.4637], ["Al", 0.8508, 0.2149, 0.3352], ["Al", 0.9728, 0.7098, 0.4512], ["O", 0.6634, 0.1078, 0.556], ["La", 0.3234, 0.1147, 0.5849], ["La", 0.7099, 0.3199, 0.7482], ["O", 0.8215, 0.3676, 0.5173], ["La", 0.5699, 0.8746, 0.5459], ["O", 0.2343, 0.1598, 0.5119], ["La", 0.6167, 0.5685, 0.7481], ["O", 0.0333, 0.1356, 0.5863], ["La", 0.1419, 0.3509, 0.3469], ["N", 0.9488, 0.4958, 0.8852], ["O", 0.556, 0.6351, 0.4188], ["O", 0.3754, 0.2866, 0.6451], ["O", 0.1735, 0.3805, 0.6201], ["La", 0.8741, 0.1957, 0.5448], ["O", 0.2772, 0.4402, 0.283], ["La", 0.6855, 0.8215, 0.6645], ["Al", 0.5483, 0.6585, 0.3538], ["O", 0.4393, 0.1158, 0.4358], ["O", 0.2617, 0.6112, 0.6838], ["Al", 0.0662, 0.2279, 0.6399], ["Al", 0.0172, 0.8175, 0.2708], ["La", 0.9912, 0.4522, 0.4446], ["Al", 0.8545, 0.9407, 0.3355], ["O", 0.6695, 0.7454, 0.5288], ["La", 0.6145, 0.4198, 0.6315], ["O", 0.8959, 0.6555, 0.2696], ["La", 0.7248, 0.9718, 0.7886], ["N", 0.6807, 0.8527, 0.2279], ["O", 0.0144, 0.5514, 0.5864], ["O", 0.5035, 0.1134, 0.766], ["O", 0.4456, 0.1704, 0.2618], ["Al", 0.9615, 0.6016, 0.7459], ["O", 0.5189, 0.3186, 0.5549], ["Al", 0.9649, 0.1372, 0.4227], ["O", 0.6969, 0.1831, 0.3337], ["O", 0.9316, 0.2474, 0.6541], ["La", 0.6113, 0.9377, 0.3013], ["O", 0.2961, 0.879, 0.7363], ["O", 0.7255, 0.3202, 0.6602], ["N", 0.9647, 0.62, 0.3897], ["La", 0.7385, 0.4992, 0.872], ["Al", 0.1196, 0.7748, 0.3823], ["Al", 0.9106, 0.1579, 0.7094], ["O", 0.8951, 0.0763, 0.4812], ["O", 0.135, 0.2069, 0.4192], ["O", 0.3698, 0.453, 0.486], ["O", 0.7745, 0.9787, 0.5909], ["Al", 0.1334, 0.834, 0.7382], ["O", 0.6083, 0.5642, 0.8323], ["La", 0.1312, 0.0371, 0.353], ["N", 0.0511, 0.6971, 0.6923], ["O", 0.0499, 0.3521, 0.5042], ["O", 0.0567, 0.7251, 0.7882], ["O", 0.1195, 0.8367, 0.3228], ["N", 0.5003, 0.3533, 0.8959], ["La", 0.0479, 0.9899, 0.4791], ["N", 0.5949, 0.3988, 0.4469], ["O", 0.1206, 0.863, 0.2217], ["N", 0.5687, 0.5882, 0.6619], ["La", 0.3665, 0.634, 0.2504], ["O", 0.4549, 0.8514, 0.2327], ["O", 0.517, 0.872, 0.633], ["H", 0.7498, 0.883, 0.202], ["H", 0.6063, 0.8533, 0.211], ["H", 0.5133, 0.5291, 0.1899], ["H", 0.5152, 0.193, 0.2397], ["H", 0.9274, 0.4176, 0.9061], ["H", 0.4344, 0.3119, 0.9231], ["H", 0.0887, 0.2211, 0.8862], ["H", 0.162, 0.3703, 0.8898]]}, "definitions": "The barrier for holes is the channel's valence edge less the insulator's, and that for electrons is the insulator's conduction edge less the channel's. By our own rule, the glass's valence edge passes over one filled level for every 20 anions, which in oxides usually puts it 0.2 to 0.7 eV under the highest, and with nitrogen can put it further. Its conduction edge passes over up to as many empty levels that are spread over fewer than ten atoms.", "notes_on_the_results": {"why_null": "Most of this design's stacks have no gap, so charge can cross their interfaces and pin the line-up. The mean barriers are left null, as are those of each stack with no gap."}, "run_times": ["r²SCAN and HSE06 on the channel in our DFT code, 2 runs (3 to 12 atoms): 17 to 235 s each on 16 vCPUs (AMD EPYC, Intel Xeon).", "melt, quench and vibrations of the glass with PET-MAD, 6 runs (99 atoms): 1,739 to 2,345 s each on 4 vCPUs (AMD EPYC).", "r²SCAN relaxation of the glass in our DFT code, 6 runs (99 atoms): 188 to 431 s each on 16 vCPUs (AMD EPYC).", "levels of the glass in our DFT code, once with HSE06 and twice with dielectric-dependent PBE0, 6 runs (99 atoms): 230 to 363 s each on 16 vCPUs (AMD EPYC).", "melt and quench of the film with PET-MAD, 16 runs (150 atoms): 1,892 to 2,724 s each on 4 vCPUs (AMD EPYC).", "relaxation of the sheet on the film with PET-MAD and D3, 16 runs (186 atoms): 389 to 907 s each on 4 vCPUs (AMD EPYC).", "r²SCAN+rVV10 relaxation of the stack in our DFT code, 16 runs (186 atoms): 154 to 288 s each on 16 vCPUs (AMD EPYC, Intel Xeon)."]}